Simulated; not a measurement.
{"formula": "ScSi", "space_group": "Cmcm", "property": "relaxed structure and ground state", "method": {"name": "RPBE", "program": "dft", "in_general": "The crystal is relaxed with density functional theory in a plane-wave PAW code, using RPBE, a GGA functional, with spin. DFT starts from a learned potential's guess (PET-MAD or PET-OMat) where that lies near the starting structure, and from the starting structure too where the guess goes far. A few collinear magnetic orders are tried wherever a moment survives, and the relaxation keeps the starting symmetry unless such an order lowers it. All this is at 0 K, for perfectly ordered crystals, without zero-point energy, spin–orbit coupling, a Hubbard U or long-range dispersion forces."}, "values": {"volume_Å3_per_atom": 18.58, "density_g_per_cm3": 3.26, "formation_energy_eV_per_atom": -0.801, "band_gap_eV": 0.0, "magnetic_order": "none"}, "structure": {"cell": {"a": 4.03, "b": 9.987, "c": 3.694}, "sites": [["Sc", "4c", 0, 0.1391, 0.25], ["Si", "4c", 0, 0.419, 0.25]], "relaxed_in": "RPBE", "starting_structure": "a calculated one from the Materials Project", "before_relaxation": {"space_group": "Cmcm", "cell": {"a": 3.994, "b": 9.907, "c": 3.667}, "sites": [["Sc", "4c", 0, 0.1392, 0.25], ["Si", "4c", 0, 0.4194, 0.25]]}}, "notes_on_the_results": {"notes": ["Relaxed ScSi: space group Cmcm, 4 atoms in the primitive cell, 18.58 Å³ per atom, 3.26 g/cm³", "Neighbours: Sc has 7 Si (4 at 2.79, 1 at 2.80 and 2 at 2.98 Å) and 8 Sc (2 at 3.34, 4 at 3.52 and 2 at 3.69 Å). Si has 2 Si at 2.46 Å (98° apart) and 7 Sc (4 at 2.79, 1 at 2.80 and 2 at 2.98 Å).", "Formation energy: −0.801 eV per atom, from hcp Sc (space group P6_3/mmc, ferromagnetic in RPBE, unlike the real metal) and Si (space group Fd-3m).", "Magnetism: no moments. No lower state came from starting with parallel spins.", "Band gap (RPBE): none, so it is a metal. The density of states at the Fermi level, averaged over about 0.1 eV, is 0.54 per eV per atom."]}, "run_times": {"this_calculation": ["RPBE single point, 4 runs (4 atoms): from 4 s (448 k-points, light settings) to 5 s (448 k-points, spin-polarised, light settings) on 4 vCPUs (Intel Xeon), summing to 18 s.", "RPBE relaxation (4 atoms, 480 k-points, 6 steps): 8 s on 4 vCPUs (Intel Xeon).", "RPBE relaxation (4 atoms, 2,880 k-points, 5 steps): 9 s on 16 vCPUs (AMD EPYC).", "RPBE single point with band energies (4 atoms, 576 k-points, bands at 462 k-points): 6 s on 4 vCPUs (Intel Xeon).", "Together these used 4.5 vCPU-minutes."]}}